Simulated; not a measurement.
{"material": "amorphous Sc₀.₈Mg₀.₂O₁.₄ on 4H-SiC", "family": "amorphous insulators on GaN and silicon carbide", "design": {"channel": "4H-SiC", "host": "Sc", "guest": "Mg", "share": 0.2, "nitrogen": 0}, "what": "one periodic stack of amorphous Sc₀.₈Mg₀.₂O₁.₄ and 4H-SiC(0001), with two interfaces", "formula": "Mg9Sc36C120H24O75Si120", "method": "Quenched from the melt with the learned potential PET-MAD, and partly relaxed in r²SCAN with the channel's inner planes held. The barriers use this stack's line-up, HSE06 edges for the channel, and dielectric-dependent PBE0 edges for the vibrating glass. The channel is two mirrored halves, whose backs are capped with hydrogen and face each other across a gap.", "check_against_measurements": {"summary": "Barriers for holes were compared with 18 photoemission values from three groups, mostly of simple oxides on GaN. A change of insulator within one group's values was 0.63 eV off, against 1.03 eV for predicting no change, but among the metal oxides alone it was hardly better than predicting no change. Barriers for electrons failed the same check (1.6 eV off, no better than no change), and oxynitrides, the interface's own dipole and the other properties are unchecked.", "properties": {"barrier for holes": {"bar": "missed, with an error in a change of 0.63 eV, where 0.5 was allowed and predicting no change gives 1.03", "least_change_taken_as_resolved": "0.65 eV"}}, "failed": {"barrier for electrons": "an error in a change of 1.63 eV, against a bar of 0.50 and 1.60 for predicting no change"}}, "known_limit": "Against 12 measured cases on GaN and SiC, ten of this method's conduction edges were within about 0.8 eV, as often high as low. MgO's was about 3 eV too low, and that of an oxide of Al and Ti 1.5 eV too high. So a change in the barrier for electrons between insulators was no better than predicting none.", "caveats": ["By our own rule, a cell is partly crystallised if its cations' strongest Bragg peak is over half a perfect crystal's. Glassy ones have 0.15 to 0.4 of it, and some lie between.", "The hybrid's gaps of these glasses can miss those of real films by about 2 eV either way. Silica's is 9.9 eV against a measured 8.9 (Afanas'ev and Stesmans, 2000), and MgO's barriers on GaN are 2.3 eV for holes and 0.1 for electrons, against a measured 1.2 and 2.8 (Supardan and colleagues, 2019)."], "quench_ps": 13.8, "partly_crystallised": false, "strongest_bragg_peak_of_the_cations": 0.24, "barriers_ev": {"electrons": 1.188, "holes": 1.641}, "r2scan_gap_at_one_k_point_ev": 1.904, "largest_force_left_ev_angstrom": 0.177, "structure_from_learned_potential": {"lattice_angstrom": [[9.228, 5.328, 0.0], [-9.228, 5.328, 0.0], [0.0, 0.0, 46.076]], "sites_fractional": [["Si", 0.0016, 0.4996, 0.5947], ["Si", 0.1685, 0.8325, 0.594], ["Si", 0.0007, 0.9994, 0.5948], ["Si", 0.1669, 0.3327, 0.5953], ["Si", 0.3348, 0.6652, 0.5952], ["Si", 0.3337, 0.165, 0.595], ["Si", 0.4998, 0.4993, 0.5959], ["Si", 0.6664, 0.8306, 0.595], ["Si", 0.5002, 0.9977, 0.5951], ["Si", 0.6682, 0.3332, 0.5952], ["Si", 0.8309, 0.6646, 0.5952], ["Si", 0.8342, 0.1671, 0.5953], ["C", 0.1686, 0.6662, 0.5812], ["C", 0.3344, 0.9994, 0.581], ["C", 0.1668, 0.1662, 0.5815], ["C", 0.3331, 0.4984, 0.5816], ["C", 0.5009, 0.8316, 0.5814], ["C", 0.5, 0.3328, 0.5819], ["C", 0.6658, 0.6649, 0.5813], ["C", 0.8332, 0.9988, 0.5818], ["C", 0.667, 0.1652, 0.5817], ["C", 0.8351, 0.5006, 0.5815], ["C", 0.0001, 0.8321, 0.5817], ["C", 0.0006, 0.3326, 0.5813], ["Si", 0.167, 0.6665, 0.5401], ["Si", 0.3337, 0.0001, 0.5401], ["Si", 0.1667, 0.1668, 0.5403], ["Si", 0.3333, 0.4997, 0.5404], ["Si", 0.5001, 0.8329, 0.5403], ["Si", 0.4999, 0.3334, 0.5406], ["Si", 0.6662, 0.6662, 0.5403], ["Si", 0.8331, 0.9998, 0.5404], ["Si", 0.6667, 0.1663, 0.5405], ["Si", 0.8336, 0.5002, 0.5404], ["Si", 0.9998, 0.833, 0.5403], ["Si", 0.0, 0.3332, 0.5403], ["C", 0.1667, 0.5, 0.5266], ["C", 0.3333, 0.8333, 0.5266], ["C", 0.1667, 1.0, 0.5266], ["C", 0.3333, 0.3333, 0.5266], ["C", 0.5, 0.6667, 0.5266], ["C", 0.5, 0.1667, 0.5266], ["C", 0.6667, 0.5, 0.5266], ["C", 0.8333, 0.8333, 0.5266], ["C", 0.6667, 1.0, 0.5266], ["C", 0.8333, 0.3333, 0.5266], ["C", 0.0, 0.6667, 0.5266], ["C", 0.0, 0.1667, 0.5266], ["Si", 0.1667, 0.5, 0.4855], ["Si", 0.3333, 0.8333, 0.4855], ["Si", 0.1667, 1.0, 0.4855], ["Si", 0.3333, 0.3333, 0.4855], ["Si", 0.5, 0.6667, 0.4855], ["Si", 0.5, 0.1667, 0.4855], ["Si", 0.6667, 0.5, 0.4855], ["Si", 0.8333, 0.8333, 0.4855], ["Si", 0.6667, 1.0, 0.4855], ["Si", 0.8333, 0.3333, 0.4855], ["Si", 0.0, 0.6667, 0.4855], ["Si", 0.0, 0.1667, 0.4855], ["C", 0.1667, 0.6667, 0.4718], ["C", 0.3333, 0.0, 0.4718], ["C", 0.1667, 0.1667, 0.4718], ["C", 0.3333, 0.5, 0.4718], ["C", 0.5, 0.8333, 0.4718], ["C", 0.5, 0.3333, 0.4718], ["C", 0.6667, 0.6667, 0.4718], ["C", 0.8333, 0.0, 0.4718], ["C", 0.6667, 0.1667, 0.4718], ["C", 0.8333, 0.5, 0.4718], ["C", 0.0, 0.8333, 0.4718], ["C", 0.0, 0.3333, 0.4718], ["Si", 0.1667, 0.6667, 0.4308], ["Si", 0.3333, 0.0, 0.4308], ["Si", 0.1667, 0.1667, 0.4308], ["Si", 0.3333, 0.5, 0.4308], ["Si", 0.5, 0.8333, 0.4308], ["Si", 0.5, 0.3333, 0.4308], ["Si", 0.6667, 0.6667, 0.4308], ["Si", 0.8333, 0.0, 0.4308], ["Si", 0.6667, 0.1667, 0.4308], ["Si", 0.8333, 0.5, 0.4308], ["Si", 0.0, 0.8333, 0.4308], ["Si", 0.0, 0.3333, 0.4308], ["C", 1.0, 0.5, 0.4173], ["C", 0.1667, 0.8333, 0.4173], ["C", 0.0, 0.0, 0.4173], ["C", 0.1667, 0.3333, 0.4173], ["C", 0.3333, 0.6667, 0.4173], ["C", 0.3333, 0.1667, 0.4173], ["C", 0.5, 0.5, 0.4173], ["C", 0.6667, 0.8333, 0.4173], ["C", 0.5, 1.0, 0.4173], ["C", 0.6667, 0.3333, 0.4173], ["C", 0.8333, 0.6667, 0.4173], ["C", 0.8333, 0.1667, 0.4173], ["Si", 1.0, 0.5, 0.3762], ["Si", 0.1667, 0.8333, 0.3762], ["Si", 0.0, 0.0, 0.3762], ["Si", 0.1667, 0.3333, 0.3762], ["Si", 0.3333, 0.6667, 0.3762], ["Si", 0.3333, 0.1667, 0.3762], ["Si", 0.5, 0.5, 0.3762], ["Si", 0.6667, 0.8333, 0.3762], ["Si", 0.5, 1.0, 0.3762], ["Si", 0.6667, 0.3333, 0.3762], ["Si", 0.8333, 0.6667, 0.3762], ["Si", 0.8333, 0.1667, 0.3762], ["C", 0.1667, 0.6667, 0.3625], ["C", 0.3333, 0.0, 0.3625], ["C", 0.1667, 0.1667, 0.3625], ["C", 0.3333, 0.5, 0.3625], ["C", 0.5, 0.8333, 0.3625], ["C", 0.5, 0.3333, 0.3625], ["C", 0.6667, 0.6667, 0.3625], ["C", 0.8333, 0.0, 0.3625], ["C", 0.6667, 0.1667, 0.3625], ["C", 0.8333, 0.5, 0.3625], ["C", 0.0, 0.8333, 0.3625], ["C", 0.0, 0.3333, 0.3625], ["H", 0.1667, 0.6667, 0.3393], ["H", 0.3333, 0.0, 0.3393], ["H", 0.1667, 0.1667, 0.3393], ["H", 0.3333, 0.5, 0.3393], ["H", 0.5, 0.8333, 0.3393], ["H", 0.5, 0.3333, 0.3393], ["H", 0.6667, 0.6667, 0.3393], ["H", 0.8333, 0.0, 0.3393], ["H", 0.6667, 0.1667, 0.3393], ["H", 0.8333, 0.5, 0.3393], ["H", 0.0, 0.8333, 0.3393], ["H", 0.0, 0.3333, 0.3393], ["Si", 0.0029, 0.5022, 0.9991], ["Si", 0.1704, 0.8401, 0.9987], ["Si", 0.0031, 0.0065, 0.9996], ["Si", 0.1672, 0.337, 0.9988], ["Si", 0.335, 0.6707, 0.0001], ["Si", 0.3318, 0.17, 0.9993], ["Si", 0.5009, 0.5037, 0.9989], ["Si", 0.6724, 0.8404, 0.9982], ["Si", 0.5007, 0.0046, 0.0002], ["Si", 0.6658, 0.3355, 0.9996], ["Si", 0.8355, 0.6692, 0.0074], ["Si", 0.8348, 0.1703, 0.001], ["C", 0.1683, 0.6716, 0.0129], ["C", 0.3341, 0.0042, 0.0136], ["C", 0.167, 0.1707, 0.0136], ["C", 0.3349, 0.5035, 0.0131], ["C", 0.5039, 0.8368, 0.0128], ["C", 0.4999, 0.3373, 0.0129], ["C", 0.6678, 0.6706, 0.0127], ["C", 0.8354, 0.0022, 0.0136], ["C", 0.6673, 0.17, 0.0141], ["C", 0.8352, 0.5019, 0.0134], ["C", 0.0025, 0.8377, 0.013], ["C", 0.0022, 0.3367, 0.0137], ["Si", 0.1674, 0.6676, 0.0542], ["Si", 0.3337, 0.0008, 0.0545], ["Si", 0.1666, 0.1679, 0.0545], ["Si", 0.3331, 0.5, 0.0543], ["Si", 0.5009, 0.8342, 0.0543], ["Si", 0.4992, 0.3334, 0.0542], ["Si", 0.666, 0.6673, 0.0551], ["Si", 0.8335, 0.0005, 0.0545], ["Si", 0.6663, 0.1669, 0.0547], ["Si", 0.8337, 0.4995, 0.0553], ["Si", 0.0013, 0.8347, 0.0552], ["Si", 0.001, 0.334, 0.0545], ["C", 0.1667, 0.5, 0.0682], ["C", 0.3333, 0.8333, 0.0682], ["C", 0.1667, 1.0, 0.0682], ["C", 0.3333, 0.3333, 0.0682], ["C", 0.5, 0.6667, 0.0682], ["C", 0.5, 0.1667, 0.0682], ["C", 0.6667, 0.5, 0.0682], ["C", 0.8333, 0.8333, 0.0682], ["C", 0.6667, 1.0, 0.0682], ["C", 0.8333, 0.3333, 0.0682], ["C", 0.0, 0.6667, 0.0682], ["C", 0.0, 0.1667, 0.0682], ["Si", 0.1667, 0.5, 0.1093], ["Si", 0.3333, 0.8333, 0.1093], ["Si", 0.1667, 1.0, 0.1093], ["Si", 0.3333, 0.3333, 0.1093], ["Si", 0.5, 0.6667, 0.1093], ["Si", 0.5, 0.1667, 0.1093], ["Si", 0.6667, 0.5, 0.1093], ["Si", 0.8333, 0.8333, 0.1093], ["Si", 0.6667, 1.0, 0.1093], ["Si", 0.8333, 0.3333, 0.1093], ["Si", 0.0, 0.6667, 0.1093], ["Si", 0.0, 0.1667, 0.1093], ["C", 0.1667, 0.6667, 0.123], ["C", 0.3333, 0.0, 0.123], ["C", 0.1667, 0.1667, 0.123], ["C", 0.3333, 0.5, 0.123], ["C", 0.5, 0.8333, 0.123], ["C", 0.5, 0.3333, 0.123], ["C", 0.6667, 0.6667, 0.123], ["C", 0.8333, 0.0, 0.123], ["C", 0.6667, 0.1667, 0.123], ["C", 0.8333, 0.5, 0.123], ["C", 0.0, 0.8333, 0.123], ["C", 0.0, 0.3333, 0.123], ["Si", 0.1667, 0.6667, 0.1639], ["Si", 0.3333, 0.0, 0.1639], ["Si", 0.1667, 0.1667, 0.1639], ["Si", 0.3333, 0.5, 0.1639], ["Si", 0.5, 0.8333, 0.1639], ["Si", 0.5, 0.3333, 0.1639], ["Si", 0.6667, 0.6667, 0.1639], ["Si", 0.8333, 0.0, 0.1639], ["Si", 0.6667, 0.1667, 0.1639], ["Si", 0.8333, 0.5, 0.1639], ["Si", 0.0, 0.8333, 0.1639], ["Si", 0.0, 0.3333, 0.1639], ["C", 1.0, 0.5, 0.1775], ["C", 0.1667, 0.8333, 0.1775], ["C", 0.0, 0.0, 0.1775], ["C", 0.1667, 0.3333, 0.1775], ["C", 0.3333, 0.6667, 0.1775], ["C", 0.3333, 0.1667, 0.1775], ["C", 0.5, 0.5, 0.1775], ["C", 0.6667, 0.8333, 0.1775], ["C", 0.5, 1.0, 0.1775], ["C", 0.6667, 0.3333, 0.1775], ["C", 0.8333, 0.6667, 0.1775], ["C", 0.8333, 0.1667, 0.1775], ["Si", 1.0, 0.5, 0.2186], ["Si", 0.1667, 0.8333, 0.2186], ["Si", 0.0, 0.0, 0.2186], ["Si", 0.1667, 0.3333, 0.2186], ["Si", 0.3333, 0.6667, 0.2186], ["Si", 0.3333, 0.1667, 0.2186], ["Si", 0.5, 0.5, 0.2186], ["Si", 0.6667, 0.8333, 0.2186], ["Si", 0.5, 1.0, 0.2186], ["Si", 0.6667, 0.3333, 0.2186], ["Si", 0.8333, 0.6667, 0.2186], ["Si", 0.8333, 0.1667, 0.2186], ["C", 0.1667, 0.6667, 0.2323], ["C", 0.3333, 0.0, 0.2323], ["C", 0.1667, 0.1667, 0.2323], ["C", 0.3333, 0.5, 0.2323], ["C", 0.5, 0.8333, 0.2323], ["C", 0.5, 0.3333, 0.2323], ["C", 0.6667, 0.6667, 0.2323], ["C", 0.8333, 0.0, 0.2323], ["C", 0.6667, 0.1667, 0.2323], ["C", 0.8333, 0.5, 0.2323], ["C", 0.0, 0.8333, 0.2323], ["C", 0.0, 0.3333, 0.2323], ["H", 0.1667, 0.6667, 0.2555], ["H", 0.3333, 0.0, 0.2555], ["H", 0.1667, 0.1667, 0.2555], ["H", 0.3333, 0.5, 0.2555], ["H", 0.5, 0.8333, 0.2555], ["H", 0.5, 0.3333, 0.2555], ["H", 0.6667, 0.6667, 0.2555], ["H", 0.8333, 0.0, 0.2555], ["H", 0.6667, 0.1667, 0.2555], ["H", 0.8333, 0.5, 0.2555], ["H", 0.0, 0.8333, 0.2555], ["H", 0.0, 0.3333, 0.2555], ["O", 0.1692, 0.8294, 0.6302], ["Sc", 0.6563, 0.65, 0.661], ["O", 0.0305, 0.3844, 0.8975], ["O", 0.1265, 0.5543, 0.8035], ["O", 0.1539, 0.2587, 0.7773], ["O", 0.2867, 0.9574, 0.908], ["O", 0.2004, 0.6584, 0.7437], ["O", 0.8473, 0.8376, 0.6821], ["O", 0.1628, 0.988, 0.6777], ["O", 0.7675, 0.1096, 0.9138], ["O", 0.6699, 0.963, 0.6828], ["O", 0.3064, 0.2131, 0.9081], ["O", 0.3971, 0.2457, 0.8016], ["Sc", 0.4945, 0.6904, 0.9363], ["Sc", 0.9614, 0.0576, 0.7801], ["Sc", 0.0079, 0.123, 0.8639], ["O", 0.2943, 0.6747, 0.8592], ["O", 0.6663, 0.8301, 0.6314], ["Sc", 0.1793, 0.1679, 0.6588], ["O", 0.3619, 0.5376, 0.7991], ["O", 0.504, 0.5193, 0.9634], ["Sc", 0.6593, 0.1761, 0.9417], ["O", 0.8085, 0.115, 0.8603], ["O", 0.4898, 0.9839, 0.6304], ["Sc", 0.9818, 0.3404, 0.6599], ["Sc", 0.1851, 0.4777, 0.7691], ["Sc", 0.4627, 0.4399, 0.7131], ["Sc", 0.4814, 0.1183, 0.7226], ["Sc", 0.4941, 0.9444, 0.7718], ["O", 0.8038, 0.4299, 0.754], ["O", 0.1289, 0.0932, 0.7307], ["Sc", 0.8271, 0.2897, 0.8836], ["Mg", 0.6118, 0.9987, 0.8839], ["O", 0.335, 0.9862, 0.7494], ["Mg", 0.2253, 0.4769, 0.8763], ["O", 0.6441, 0.5001, 0.6886], ["O", 0.2944, 0.328, 0.6872], ["Sc", 0.9857, 0.8907, 0.7193], ["O", 0.9499, 0.6949, 0.7991], ["Sc", 0.8291, 0.0021, 0.6573], ["O", 0.824, 0.6708, 0.6309], ["Sc", 0.3373, 0.7004, 0.8178], ["O", 0.8294, 0.1628, 0.9658], ["Mg", 0.5918, 0.3511, 0.7756], ["O", 0.0073, 0.0075, 0.9643], ["O", 0.9621, 0.0007, 0.8284], ["Sc", 0.3468, 0.6761, 0.7138], ["Sc", 0.8229, 0.2483, 0.7556], ["O", 0.6205, 0.2273, 0.9022], ["Sc", 0.0906, 0.2524, 0.7187], ["O", 0.5168, 0.802, 0.7411], ["Sc", 0.051, 0.8775, 0.8257], ["Sc", 0.681, 0.3498, 0.6712], ["O", 0.0027, 0.4982, 0.9645], ["Sc", 0.3448, 0.3529, 0.9384], ["O", 0.0246, 0.7051, 0.8545], ["O", 0.9962, 0.7315, 0.738], ["O", 0.2381, 0.9913, 0.8509], ["O", 0.4986, 0.1665, 0.6814], ["Mg", 0.8301, 0.6574, 0.7645], ["O", 0.3369, 0.6772, 0.9639], ["O", 0.8161, 0.3603, 0.8419], ["O", 0.3369, 0.6642, 0.6311], ["Sc", 0.7121, 0.9436, 0.7235], ["Sc", 0.1669, 0.0317, 0.9304], ["O", 0.896, 0.1142, 0.7376], ["Mg", 0.5057, 0.8353, 0.6562], ["O", 0.001, 0.1721, 0.6789], ["O", 0.857, 0.3645, 0.6889], ["O", 0.1695, 0.3323, 0.6315], ["O", 0.0138, 0.5005, 0.6303], ["O", 0.4971, 0.0063, 0.9646], ["Sc", 0.9843, 0.5448, 0.721], ["O", 0.6258, 0.5496, 0.7715], ["O", 0.6347, 0.0834, 0.7383], ["Sc", 0.5295, 0.6607, 0.7723], ["O", 0.3553, 0.5115, 0.7389], ["Sc", 0.7259, 0.161, 0.8244], ["O", 0.1679, 0.507, 0.6823], ["O", 0.8264, 0.8533, 0.7502], ["O", 0.6819, 0.839, 0.9622], ["O", 0.3433, 0.825, 0.6808], ["Sc", 0.3489, 0.0043, 0.6581], ["Mg", 0.3296, 0.4935, 0.6563], ["Sc", 0.3249, 0.8449, 0.9373], ["O", 0.3238, 0.1524, 0.6306], ["O", 0.5269, 0.067, 0.8521], ["Mg", 0.4159, 0.1362, 0.8856], ["O", 0.6704, 0.3368, 0.9649], ["Mg", 0.2787, 0.3342, 0.8143], ["O", 0.4993, 0.5095, 0.6315], ["Sc", 0.2699, 0.1471, 0.7641], ["O", 0.0007, 0.9985, 0.6309], ["O", 0.5852, 0.1504, 0.7922], ["Sc", 0.9642, 0.5536, 0.8242], ["Sc", 0.13, 0.4932, 0.934], ["O", 0.3147, 0.8675, 0.8008], ["O", 0.1753, 0.3469, 0.963], ["O", 0.6765, 0.3386, 0.6298], ["Sc", 0.3947, 0.0671, 0.8206], ["O", 0.8446, 0.1701, 0.631], ["O", 0.0161, 0.6744, 0.6816], ["Sc", 0.9963, 0.8149, 0.6565], ["O", 0.9972, 0.0281, 0.9062], ["O", 0.4993, 0.8451, 0.9132], ["Mg", 0.1588, 0.8055, 0.7676], ["O", 0.3187, 0.1749, 0.9641], ["Sc", 0.1683, 0.6649, 0.6581], ["Sc", 0.2055, 0.7883, 0.8763], ["O", 0.8561, 0.1662, 0.7926], ["O", 0.3365, 0.5125, 0.915], ["O", 0.1791, 0.6771, 0.9141], ["O", 0.4855, 0.6418, 0.6831], ["O", 0.5428, 0.8256, 0.799], ["O", 0.0272, 0.3852, 0.7388], ["O", 0.1792, 0.3084, 0.8515], ["Sc", 0.8583, 0.0241, 0.9375], ["O", 0.1753, 0.86, 0.9637], ["O", 0.1201, 0.9764, 0.786], ["O", 0.4636, 0.2821, 0.7394]]}, "structure_after_r2scan": {"lattice_angstrom": [[9.228, 5.328, 0.0], [-9.228, 5.328, 0.0], [0.0, 0.0, 46.076]], "sites_fractional": [["Si", 0.0017, 0.5009, 0.5951], ["Si", 0.1675, 0.833, 0.5937], ["Si", 0.9998, 0.9997, 0.5948], ["Si", 0.1666, 0.3338, 0.595], ["Si", 0.3342, 0.6666, 0.5951], ["Si", 0.3343, 0.1681, 0.594], ["Si", 0.5007, 0.5002, 0.5953], ["Si", 0.6664, 0.8312, 0.5951], ["Si", 0.5015, 0.9981, 0.5944], ["Si", 0.6673, 0.3332, 0.5951], ["Si", 0.8312, 0.6654, 0.5956], ["Si", 0.8339, 0.167, 0.5951], ["C", 0.1681, 0.6669, 0.5811], ["C", 0.3344, 0.0003, 0.581], ["C", 0.1659, 0.1669, 0.5814], ["C", 0.3333, 0.4996, 0.5816], ["C", 0.5008, 0.8315, 0.5811], ["C", 0.501, 0.3343, 0.5813], ["C", 0.6667, 0.666, 0.5813], ["C", 0.833, 0.9993, 0.5817], ["C", 0.6675, 0.1662, 0.5815], ["C", 0.8348, 0.5009, 0.5818], ["C", 0.9996, 0.8327, 0.5816], ["C", 0.0002, 0.3335, 0.5815], ["Si", 0.1669, 0.6665, 0.5401], ["Si", 0.3336, 0.0, 0.5401], ["Si", 0.1662, 0.1668, 0.5402], ["Si", 0.3333, 0.4999, 0.5404], ["Si", 0.5001, 0.8326, 0.5402], ["Si", 0.5003, 0.3338, 0.5403], ["Si", 0.6665, 0.6664, 0.5404], ["Si", 0.833, 0.9997, 0.5404], ["Si", 0.6669, 0.1665, 0.5404], ["Si", 0.8336, 0.5003, 0.5406], ["Si", 0.9996, 0.833, 0.5403], ["Si", 0.9999, 0.3333, 0.5404], ["C", 0.1667, 0.5, 0.5266], ["C", 0.3333, 0.8333, 0.5266], ["C", 0.1667, 1.0, 0.5266], ["C", 0.3333, 0.3333, 0.5266], ["C", 0.5, 0.6667, 0.5266], ["C", 0.5, 0.1667, 0.5266], ["C", 0.6667, 0.5, 0.5266], ["C", 0.8333, 0.8333, 0.5266], ["C", 0.6667, 1.0, 0.5266], ["C", 0.8333, 0.3333, 0.5266], ["C", 0.0, 0.6667, 0.5266], ["C", 0.0, 0.1667, 0.5266], ["Si", 0.1667, 0.5, 0.4855], ["Si", 0.3333, 0.8333, 0.4855], ["Si", 0.1667, 1.0, 0.4855], ["Si", 0.3333, 0.3333, 0.4855], ["Si", 0.5, 0.6667, 0.4855], ["Si", 0.5, 0.1667, 0.4855], ["Si", 0.6667, 0.5, 0.4855], ["Si", 0.8333, 0.8333, 0.4855], ["Si", 0.6667, 1.0, 0.4855], ["Si", 0.8333, 0.3333, 0.4855], ["Si", 0.0, 0.6667, 0.4855], ["Si", 0.0, 0.1667, 0.4855], ["C", 0.1667, 0.6667, 0.4718], ["C", 0.3333, 0.0, 0.4718], ["C", 0.1667, 0.1667, 0.4718], ["C", 0.3333, 0.5, 0.4718], ["C", 0.5, 0.8333, 0.4718], ["C", 0.5, 0.3333, 0.4718], ["C", 0.6667, 0.6667, 0.4718], ["C", 0.8333, 0.0, 0.4718], ["C", 0.6667, 0.1667, 0.4718], ["C", 0.8333, 0.5, 0.4718], ["C", 0.0, 0.8333, 0.4718], ["C", 0.0, 0.3333, 0.4718], ["Si", 0.1667, 0.6667, 0.4308], ["Si", 0.3333, 0.0, 0.4308], ["Si", 0.1667, 0.1667, 0.4308], ["Si", 0.3333, 0.5, 0.4308], ["Si", 0.5, 0.8333, 0.4308], ["Si", 0.5, 0.3333, 0.4308], ["Si", 0.6667, 0.6667, 0.4308], ["Si", 0.8333, 0.0, 0.4308], ["Si", 0.6667, 0.1667, 0.4308], ["Si", 0.8333, 0.5, 0.4308], ["Si", 0.0, 0.8333, 0.4308], ["Si", 0.0, 0.3333, 0.4308], ["C", 1.0, 0.5, 0.4173], ["C", 0.1667, 0.8333, 0.4173], ["C", 0.0, 0.0, 0.4173], ["C", 0.1667, 0.3333, 0.4173], ["C", 0.3333, 0.6667, 0.4173], ["C", 0.3333, 0.1667, 0.4173], ["C", 0.5, 0.5, 0.4173], ["C", 0.6667, 0.8333, 0.4173], ["C", 0.5, 1.0, 0.4173], ["C", 0.6667, 0.3333, 0.4173], ["C", 0.8333, 0.6667, 0.4173], ["C", 0.8333, 0.1667, 0.4173], ["Si", 1.0, 0.5, 0.3762], ["Si", 0.1667, 0.8333, 0.3762], ["Si", 0.0, 0.0, 0.3762], ["Si", 0.1667, 0.3333, 0.3762], ["Si", 0.3333, 0.6667, 0.3762], ["Si", 0.3333, 0.1667, 0.3762], ["Si", 0.5, 0.5, 0.3762], ["Si", 0.6667, 0.8333, 0.3762], ["Si", 0.5, 1.0, 0.3762], ["Si", 0.6667, 0.3333, 0.3762], ["Si", 0.8333, 0.6667, 0.3762], ["Si", 0.8333, 0.1667, 0.3762], ["C", 0.1667, 0.6667, 0.3625], ["C", 0.3333, 0.0, 0.3625], ["C", 0.1667, 0.1667, 0.3625], ["C", 0.3333, 0.5, 0.3625], ["C", 0.5, 0.8333, 0.3625], ["C", 0.5, 0.3333, 0.3625], ["C", 0.6667, 0.6667, 0.3625], ["C", 0.8333, 0.0, 0.3625], ["C", 0.6667, 0.1667, 0.3625], ["C", 0.8333, 0.5, 0.3625], ["C", 0.0, 0.8333, 0.3625], ["C", 0.0, 0.3333, 0.3625], ["H", 0.1667, 0.6667, 0.3393], ["H", 0.3333, 0.0, 0.3393], ["H", 0.1667, 0.1667, 0.3393], ["H", 0.3333, 0.5, 0.3393], ["H", 0.5, 0.8333, 0.3393], ["H", 0.5, 0.3333, 0.3393], ["H", 0.6667, 0.6667, 0.3393], ["H", 0.8333, 0.0, 0.3393], ["H", 0.6667, 0.1667, 0.3393], ["H", 0.8333, 0.5, 0.3393], ["H", 0.0, 0.8333, 0.3393], ["H", 0.0, 0.3333, 0.3393], ["Si", 0.0001, 0.498, 0.999], ["Si", 0.1668, 0.8348, 0.9986], ["Si", 0.0004, 0.0019, 0.9996], ["Si", 0.1647, 0.3319, 0.9992], ["Si", 0.3311, 0.6651, 1.0], ["Si", 0.3288, 0.1642, 0.9994], ["Si", 0.4978, 0.4978, 0.9991], ["Si", 0.6685, 0.8348, 0.9981], ["Si", 0.4967, 0.9988, 0.9995], ["Si", 0.6631, 0.3315, 0.9994], ["Si", 0.8332, 0.6654, 0.007], ["Si", 0.833, 0.1667, 0.0004], ["C", 0.1656, 0.6674, 0.0129], ["C", 0.3316, 0.9996, 0.0135], ["C", 0.1648, 0.1663, 0.0138], ["C", 0.3325, 0.4994, 0.0132], ["C", 0.5005, 0.8323, 0.0125], ["C", 0.4973, 0.3325, 0.013], ["C", 0.6653, 0.6662, 0.0127], ["C", 0.8326, 0.9985, 0.0133], ["C", 0.6648, 0.1654, 0.0135], ["C", 0.8326, 0.4983, 0.0134], ["C", 1.0, 0.8339, 0.0132], ["C", 0.9997, 0.3327, 0.0137], ["Si", 0.167, 0.6669, 0.0541], ["Si", 0.3333, 0.9999, 0.0543], ["Si", 0.1661, 0.167, 0.0544], ["Si", 0.3326, 0.4992, 0.0542], ["Si", 0.5004, 0.8336, 0.054], ["Si", 0.4987, 0.3325, 0.0541], ["Si", 0.6657, 0.6665, 0.055], ["Si", 0.833, 0.9999, 0.0543], ["Si", 0.6657, 0.166, 0.0543], ["Si", 0.8333, 0.499, 0.0551], ["Si", 0.0008, 0.834, 0.0551], ["Si", 0.0005, 0.3332, 0.0543], ["C", 0.1667, 0.5, 0.0682], ["C", 0.3333, 0.8333, 0.0682], ["C", 0.1667, 1.0, 0.0682], ["C", 0.3333, 0.3333, 0.0682], ["C", 0.5, 0.6667, 0.0682], ["C", 0.5, 0.1667, 0.0682], ["C", 0.6667, 0.5, 0.0682], ["C", 0.8333, 0.8333, 0.0682], ["C", 0.6667, 1.0, 0.0682], ["C", 0.8333, 0.3333, 0.0682], ["C", 0.0, 0.6667, 0.0682], ["C", 0.0, 0.1667, 0.0682], ["Si", 0.1667, 0.5, 0.1093], ["Si", 0.3333, 0.8333, 0.1093], ["Si", 0.1667, 1.0, 0.1093], ["Si", 0.3333, 0.3333, 0.1093], ["Si", 0.5, 0.6667, 0.1093], ["Si", 0.5, 0.1667, 0.1093], ["Si", 0.6667, 0.5, 0.1093], ["Si", 0.8333, 0.8333, 0.1093], ["Si", 0.6667, 1.0, 0.1093], ["Si", 0.8333, 0.3333, 0.1093], ["Si", 0.0, 0.6667, 0.1093], ["Si", 0.0, 0.1667, 0.1093], ["C", 0.1667, 0.6667, 0.123], ["C", 0.3333, 0.0, 0.123], ["C", 0.1667, 0.1667, 0.123], ["C", 0.3333, 0.5, 0.123], ["C", 0.5, 0.8333, 0.123], ["C", 0.5, 0.3333, 0.123], ["C", 0.6667, 0.6667, 0.123], ["C", 0.8333, 0.0, 0.123], ["C", 0.6667, 0.1667, 0.123], ["C", 0.8333, 0.5, 0.123], ["C", 0.0, 0.8333, 0.123], ["C", 0.0, 0.3333, 0.123], ["Si", 0.1667, 0.6667, 0.1639], ["Si", 0.3333, 0.0, 0.1639], ["Si", 0.1667, 0.1667, 0.1639], ["Si", 0.3333, 0.5, 0.1639], ["Si", 0.5, 0.8333, 0.1639], ["Si", 0.5, 0.3333, 0.1639], ["Si", 0.6667, 0.6667, 0.1639], ["Si", 0.8333, 0.0, 0.1639], ["Si", 0.6667, 0.1667, 0.1639], ["Si", 0.8333, 0.5, 0.1639], ["Si", 0.0, 0.8333, 0.1639], ["Si", 0.0, 0.3333, 0.1639], ["C", 1.0, 0.5, 0.1775], ["C", 0.1667, 0.8333, 0.1775], ["C", 0.0, 0.0, 0.1775], ["C", 0.1667, 0.3333, 0.1775], ["C", 0.3333, 0.6667, 0.1775], ["C", 0.3333, 0.1667, 0.1775], ["C", 0.5, 0.5, 0.1775], ["C", 0.6667, 0.8333, 0.1775], ["C", 0.5, 1.0, 0.1775], ["C", 0.6667, 0.3333, 0.1775], ["C", 0.8333, 0.6667, 0.1775], ["C", 0.8333, 0.1667, 0.1775], ["Si", 1.0, 0.5, 0.2186], ["Si", 0.1667, 0.8333, 0.2186], ["Si", 0.0, 0.0, 0.2186], ["Si", 0.1667, 0.3333, 0.2186], ["Si", 0.3333, 0.6667, 0.2186], ["Si", 0.3333, 0.1667, 0.2186], ["Si", 0.5, 0.5, 0.2186], ["Si", 0.6667, 0.8333, 0.2186], ["Si", 0.5, 1.0, 0.2186], ["Si", 0.6667, 0.3333, 0.2186], ["Si", 0.8333, 0.6667, 0.2186], ["Si", 0.8333, 0.1667, 0.2186], ["C", 0.1667, 0.6667, 0.2323], ["C", 0.3333, 0.0, 0.2323], ["C", 0.1667, 0.1667, 0.2323], ["C", 0.3333, 0.5, 0.2323], ["C", 0.5, 0.8333, 0.2323], ["C", 0.5, 0.3333, 0.2323], ["C", 0.6667, 0.6667, 0.2323], ["C", 0.8333, 0.0, 0.2323], ["C", 0.6667, 0.1667, 0.2323], ["C", 0.8333, 0.5, 0.2323], ["C", 0.0, 0.8333, 0.2323], ["C", 0.0, 0.3333, 0.2323], ["H", 0.1667, 0.6667, 0.2555], ["H", 0.3333, 0.0, 0.2555], ["H", 0.1667, 0.1667, 0.2555], ["H", 0.3333, 0.5, 0.2555], ["H", 0.5, 0.8333, 0.2555], ["H", 0.5, 0.3333, 0.2555], ["H", 0.6667, 0.6667, 0.2555], ["H", 0.8333, 0.0, 0.2555], ["H", 0.6667, 0.1667, 0.2555], ["H", 0.8333, 0.5, 0.2555], ["H", 0.0, 0.8333, 0.2555], ["H", 0.0, 0.3333, 0.2555], ["O", 0.1675, 0.8307, 0.6299], ["Sc", 0.653, 0.6388, 0.6615], ["O", 0.0125, 0.3481, 0.8993], ["O", 0.0852, 0.5221, 0.7965], ["O", 0.1077, 0.1891, 0.7723], ["O", 0.27, 0.9343, 0.9071], ["O", 0.1837, 0.6082, 0.741], ["O", 0.8347, 0.824, 0.6829], ["O", 0.1758, 0.9984, 0.6746], ["O", 0.7414, 0.0759, 0.9141], ["O", 0.6667, 0.9636, 0.683], ["O", 0.2967, 0.1943, 0.908], ["O", 0.3415, 0.169, 0.8004], ["Sc", 0.4828, 0.6687, 0.9368], ["Sc", 0.9128, 0.985, 0.7806], ["Sc", 0.9768, 0.0694, 0.8626], ["O", 0.2633, 0.6198, 0.8585], ["O", 0.6665, 0.8304, 0.6312], ["Sc", 0.1822, 0.1746, 0.6588], ["O", 0.3146, 0.4706, 0.7968], ["O", 0.4974, 0.5066, 0.9634], ["Sc", 0.6555, 0.1674, 0.9425], ["O", 0.7789, 0.0628, 0.8608], ["O", 0.4945, 0.9848, 0.6296], ["Sc", 0.9858, 0.337, 0.6585], ["Sc", 0.1506, 0.4286, 0.7663], ["Sc", 0.4532, 0.3757, 0.7179], ["Sc", 0.4272, 0.0195, 0.7166], ["Sc", 0.4576, 0.887, 0.7728], ["O", 0.7525, 0.3525, 0.7748], ["O", 0.0724, 0.0051, 0.7297], ["Sc", 0.8104, 0.2524, 0.8839], ["Mg", 0.5897, 0.9563, 0.8844], ["O", 0.2922, 0.9086, 0.749], ["Mg", 0.2, 0.4254, 0.8764], ["O", 0.6333, 0.485, 0.6903], ["O", 0.3087, 0.333, 0.685], ["Sc", 0.9273, 0.7988, 0.7223], ["O", 0.8451, 0.62, 0.8044], ["Sc", 0.8246, 0.999, 0.6578], ["O", 0.8272, 0.6735, 0.6314], ["Sc", 0.2946, 0.6357, 0.8169], ["O", 0.8279, 0.1577, 0.9651], ["Mg", 0.5328, 0.2636, 0.7767], ["O", 0.0019, 0.9989, 0.9643], ["O", 0.9277, 0.9468, 0.8269], ["Sc", 0.3356, 0.619, 0.713], ["Sc", 0.7813, 0.1921, 0.7585], ["O", 0.6199, 0.2228, 0.9033], ["Sc", 0.0419, 0.1768, 0.7239], ["O", 0.4894, 0.7512, 0.7412], ["Sc", 0.9953, 0.8025, 0.8249], ["Sc", 0.6722, 0.3371, 0.6714], ["O", 0.9976, 0.4907, 0.9645], ["Sc", 0.3378, 0.3351, 0.9389], ["O", 0.995, 0.6305, 0.8504], ["O", 0.9441, 0.6366, 0.7413], ["O", 0.1819, 0.9157, 0.8497], ["O", 0.4955, 0.1599, 0.683], ["Mg", 0.7729, 0.5516, 0.7663], ["O", 0.3296, 0.6649, 0.9639], ["O", 0.7848, 0.3037, 0.8426], ["O", 0.334, 0.6663, 0.6312], ["Sc", 0.6778, 0.8901, 0.7218], ["Sc", 0.1562, 0.0114, 0.9302], ["O", 0.8515, 0.0517, 0.7398], ["Mg", 0.504, 0.835, 0.6565], ["O", 0.9992, 0.1673, 0.6797], ["O", 0.8572, 0.3615, 0.6865], ["O", 0.1676, 0.3353, 0.6313], ["O", 0.0168, 0.5046, 0.6307], ["O", 0.4902, 0.996, 0.9638], ["Sc", 0.0001, 0.5199, 0.7148], ["O", 0.5653, 0.4627, 0.7598], ["O", 0.5944, 0.032, 0.7387], ["Sc", 0.4942, 0.5996, 0.7702], ["O", 0.3295, 0.4605, 0.7377], ["Sc", 0.6886, 0.1074, 0.8258], ["O", 0.1609, 0.5115, 0.6823], ["O", 0.773, 0.7818, 0.7495], ["O", 0.6741, 0.8288, 0.9621], ["O", 0.3463, 0.8454, 0.6813], ["Sc", 0.3558, 0.019, 0.6543], ["Mg", 0.3359, 0.4936, 0.6549], ["Sc", 0.3094, 0.8232, 0.9362], ["O", 0.3281, 0.1643, 0.6294], ["O", 0.4924, 0.0255, 0.8556], ["Mg", 0.4168, 0.1177, 0.8887], ["O", 0.665, 0.3305, 0.9648], ["Mg", 0.2284, 0.2651, 0.8108], ["O", 0.5009, 0.5088, 0.6308], ["Sc", 0.2222, 0.0565, 0.7618], ["O", 0.9981, 0.9984, 0.631], ["O", 0.5353, 0.0762, 0.7952], ["Sc", 0.9009, 0.4812, 0.8183], ["Sc", 0.118, 0.471, 0.9342], ["O", 0.2806, 0.8098, 0.8019], ["O", 0.1708, 0.3358, 0.9635], ["O", 0.6695, 0.335, 0.6299], ["Sc", 0.3504, 0.0028, 0.823], ["O", 0.8443, 0.1684, 0.6309], ["O", 0.0218, 0.6874, 0.6839], ["Sc", 0.0003, 0.8268, 0.6571], ["O", 0.9785, 0.9978, 0.906], ["O", 0.4757, 0.8128, 0.913], ["Mg", 0.1262, 0.7284, 0.7683], ["O", 0.3138, 0.1629, 0.9642], ["Sc", 0.1729, 0.6772, 0.6583], ["Sc", 0.1706, 0.7357, 0.8742], ["O", 0.8099, 0.0966, 0.7935], ["O", 0.3234, 0.4894, 0.9151], ["O", 0.1584, 0.6516, 0.9142], ["O", 0.4874, 0.6568, 0.6803], ["O", 0.4987, 0.7545, 0.7983], ["O", 0.982, 0.3309, 0.7382], ["O", 0.1416, 0.2568, 0.8495], ["Sc", 0.8482, 0.0082, 0.9379], ["O", 0.1674, 0.8482, 0.9635], ["O", 0.0648, 0.8879, 0.7842], ["O", 0.4131, 0.1901, 0.7382]]}, "definitions": "The barrier for holes is the channel's valence edge less the insulator's, and that for electrons is the insulator's conduction edge less the channel's. By our own rule, the glass's valence edge passes over one filled level for every 20 anions, which in oxides usually puts it 0.2 to 0.7 eV under the highest, and with nitrogen can put it further. Its conduction edge passes over up to as many empty levels that are spread over fewer than ten atoms.", "run_times": ["r²SCAN and HSE06 on the channel's crystal (8 atoms): 8 s on 16 vCPUs (Intel Xeon).", "melt, quench and vibrations of the glass with PET-MAD, 6 runs (108 atoms): 2,223 to 2,341 s each on 4 vCPUs (AMD EPYC).", "r²SCAN relaxation of the glass in the DFT code, 6 runs (108 atoms): 92 to 402 s each on 16 vCPUs (AMD EPYC, Intel Xeon).", "levels of the glass in the DFT code, once with HSE06 and twice with dielectric-dependent PBE0, 6 runs (108 atoms): 255 to 355 s each on 16 vCPUs (AMD EPYC).", "melt and quench of the insulator on the channel with PET-MAD, 10 runs (288 atoms): 743 to 9,118 s each on 16 vCPUs (AMD EPYC, Intel Xeon).", "r²SCAN relaxation of the stack in the DFT code, 10 runs (384 atoms): 229 to 581 s each on 16 vCPUs (AMD EPYC, Intel Xeon)."]}